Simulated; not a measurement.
{"formula": "Ca2PdSnO6", "space_group": "P2_1/c", "property": "orbital make-up of the electronic states", "method": {"name": "r²SCAN, with Löwdin's projections of the states", "program": "our DFT code", "known_error": "In our tests on 61 crystals, our DFT code and VASP agreed within 0.05 eV on a centre and 1 point on a share nine times in ten, but another choice of orbitals often changes a share by 10 to 60% of itself, and typically moves a centre by 0.1 eV, or by 0.3 for an early metal's d and 0.7 for a metal's p."}, "notes": ["Our DFT code projects the states on free atoms' orbitals, made orthogonal by Löwdin's method, and our own script averages over energy, so counts and shares are approximate.", "A shell's centre is the mean energy of the middle 80% of its filled states, over all its element's atoms, and its marks are the means around their 10% and 90% points. Its count includes its share of the bonds, so a formally empty shell has one too.", "What a shell has below the lowest energy that is counted, as in the 2s bands of N, O and F, is left out, so its count can be short.", "Energies are from the valence-band top, and states are counted down to −12 eV, or −17 for Sn 5s. A shell may have gaps between its marks, so its centre is a mean and needn't be a level. Weight in a distant band can pull a mark far out, and the centre too.", "The shares of the highest filled and the lowest empty state are means over any states that are degenerate with them. Those within 0.3 eV can differ, since a flatter band nearby can outweigh that state.", "The rest of the states lies in shells that aren't named, such as most elements' outer s, or in no orbital, as between the atoms. Most metals' empty p shells aren't projected on, so their neighbours' counts and shares take in part of that weight.", "The empty d shell of Ca is projected on for the shares, and not for the counts.", "The d shell of Ca is wide enough to take in part of the neighbours' states, so its weight in the filled states can be too high.", "These states are calculated without spin–orbit coupling, which would split Sn 5p.", "The remaining notes are on the crystal's structure and ground state.", "The gap of an oxide of Zn, Cd, In or tetravalent Sn in r²SCAN is often half the real one."], "structure": {"cell": {"a": 5.449, "b": 5.621, "c": 9.441, "beta": 124.65}, "sites": [["Ca", "4e", 0.2328, 0.0581, 0.749], ["Pd", "2a", 0, 0, 0], ["Sn", "2d", 0.5, 0, 0.5], ["O", "4e", 0.1408, 0.2035, 0.4462], ["O", "4e", 0.2443, 0.7001, 0.4455], ["O", "4e", 0.3508, 0.0365, 0.2466]], "relaxed_in": "r²SCAN", "starting_structure": "a calculated one from the Alexandria database"}, "values": {"filled_shells": {"Pd 4d": {"electrons_per_atom": 7.9, "centre_eV": -3.67, "lower_mark_eV": -5.8, "upper_mark_eV": -0.6}, "Sn 5s": {"electrons_per_atom": 0.6, "centre_eV": -6.98, "lower_mark_eV": -7.6, "upper_mark_eV": -3.3}, "Sn 5p": {"electrons_per_atom": 0.9, "centre_eV": -4.33, "lower_mark_eV": -5.8, "upper_mark_eV": -1.8}, "O 2p": {"electrons_per_atom": 5.1, "centre_eV": -2.44, "lower_mark_eV": -5.4, "upper_mark_eV": -0.8}}, "shares_within_0.3_eV_of_the_valence_band_top_percent": {"O 2p": 67, "Pd 4d": 28, "Ca 3d": 2, "the rest": 2}, "shares_within_0.3_eV_of_the_conduction_band_bottom_percent": {"O 2p": 44, "Pd 4d": 39, "Sn 5s": 5, "Ca 3d": 2, "Sn 5p": 1, "the rest": 10}, "shares_of_the_highest_filled_state_percent": {"O 2p": 67, "Pd 4d": 29, "Ca 3d": 2, "the rest": 2}, "shares_of_the_lowest_empty_state_percent": {"O 2p": 46, "Pd 4d": 37, "Sn 5s": 6, "Ca 3d": 2, "the rest": 10}}, "ground_state": {"method": "r²SCAN", "program": "our DFT code", "energy_above_hull_meV_per_atom": 35, "magnetic_order": "none"}, "run_times": {"this_property": ["Our DFT code, r²SCAN single point with density of states, 2 runs (20 atoms, 100 k-points, 700-point k-mesh for the density of states): 32 to 35 s each on 16 vCPUs (AMD EPYC).", "Of these, the runs added for the analysis of the shells (methods run: r²SCAN) used 9.3 vCPU-minutes.", "Of these, the runs added for the analysis of the band edges (methods run: r²SCAN) used 8.5 vCPU-minutes.", "A calculation may also rest on runs that weren't added for it."]}}